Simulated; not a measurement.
{"formula": "Y2PS", "space_group": "P4/mmm", "property": "optical response and colour of a metal", "method": {"name": "r²SCAN", "program": "dft", "known_error": "In our tests on 21 metals, its reflectance near 633 nm missed the measured one by 4 percentage points in the median, but by 19 to 28 in copper, TiN and AuAl₂, and in an earlier test by 38 in VN."}, "notes": ["The spectrum is that of independent particles, without local fields or spin–orbit coupling. The free electrons' damping isn't calculated, but taken as 0.1 eV. The transitions between bands are smeared by 0.1 eV, and their lifetimes, which would smooth peaks and dips, are left out.", "A reflectance is a flat surface's at normal incidence, and the colour is that of its mirror reflection in daylight. They and ε are means over polarisations. The film is free-standing and has that mean ε, and the sunlight is AM1.5G. The sphere is far smaller than the wavelength, and a value for a range is a mean over photon energy. The dip is the lowest clear local minimum from 390 to 750 nm, and its place is only rough.", "The lowest plasmon is taken as the first energy at which ε₁ rises through zero with an ε₂ under 2, or under 5 if that zero is sharp. The strongest peak of energy loss can lie far higher."], "structure": {"cell": {"a": 3.962, "c": 5.595}, "sites": [["Y", "1a", 0, 0, 0], ["Y", "1d", 0.5, 0.5, 0.5], ["P", "1b", 0, 0, 0.5], ["S", "1c", 0.5, 0.5, 0]], "relaxed_in": "r²SCAN", "starting_structure": "a calculated one from the Alexandria database"}, "values": {"unscreened_plasma_energy_of_free_electrons_eV": 5.05, "least_unscreened_plasma_energy_over_polarisations_eV": 4.99, "polarisation_of_plasmon_and_onset": "none, as they are those of the mean ε", "lowest_plasmon_eV": 1.84, "interband_onset_eV": null, "width_of_clear_window_above_plasmon_eV": 0.0, "reflectance_percent": {"450 nm": 21, "550 nm": 16, "633 nm": 9, "650 nm": 10}, "permittivity_at_633_nm": {"ε1": 1.5, "ε2": 1.7}, "dip_in_reflectance": {"wavelength_nm": 630, "reflectance_percent": 9}, "interband_ε2": {"0.5 eV": 11, "0.75 eV": 5.7, "1 eV": 2.1, "1.25 eV": 1.1, "1.5 eV": 1.0, "2 eV": 1.5, "3 eV": 4.5, "5 eV": 7.0}, "colour_CIELAB": {"L*": 46, "a*": -7, "b*": -12, "C*": 14}, "sunlight_absorbed_by_an_opaque_piece_percent": 50, "daylight_through_a_10_nm_film_percent": 74, "width_of_hyperbolic_range_eV": 0.0, "absorption_of_a_small_sphere_in_water_um2_per_um3": {"400 to 700 nm": 13, "700 to 1350 nm": 28}, "mean_interband_ε2_from_800_to_2500_nm": 3.3}, "ground_state": {"method": "r²SCAN", "program": "dft", "energy_above_hull_meV_per_atom": 0, "magnetic_order": "none"}, "notes_on_the_results": {"notes": ["The free electrons' plasma energy is 5.05 eV (5.0 across c and 5.2 along c). With the transitions between bands, the lowest plasmon lies at 1.84 eV, where the mean ε₁ rises through zero and ε₂, with the free electrons' part, is 1.8. By axis, the lowest plasmons are: 1.83 eV across c and 1.85 eV along c.", "Up to 8 eV, the mean ε₂ of the transitions between bands has a local peak of 7.6 at 5.7 eV. It is already over 1 at 0.3 eV, the lowest energy that is looked at, so no onset is given. But it falls under 1 higher up. Counting only energies below 5 eV, it stays there longest from 1.29 eV, and that stretch ends at 1.50 eV. It is over 1 at the plasmon, so no clear window, in which it would stay under 1, opens there.", "At 633 nm, depending on the polarisation, it reflects 10% across c and 7% along c, a contrast of 3 points.", "Between 0.5 and 5 eV, a small sphere of it in water absorbs with its most prominent peak at 1.52 eV, where its cross-section for each volume is 84 μm² per μm³ and ε is −3.3 + 1.7i for the polarisation that absorbs most. The sphere's plasmon needs ε₁ near −3.5 and a small ε₂.", "From 7.27 eV to 8 eV, the highest that is looked at, ε₁ is negative for one polarisation and positive for another, and that is the widest of several such stretches. But to count as hyperbolic it has to be larger in size than ε₂ in both, and no such range is 0.05 eV wide. Within that stretch it comes nearest at 7.78 eV, where ε is −0.77 + 5.4i across c and 0.68 + 4.8i along c."]}, "run_times": {"this_property": ["r²SCAN single point with independent-particle optics (4 atoms, 640 k-points, 320-point k-mesh for the optics, 54 bands, k·p interpolation between the k-points): 27 s on 4 vCPUs (AMD EPYC)."]}}